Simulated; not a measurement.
{"formula": "Pd5P2", "space_group": "C2/c", "property": "optical response and colour of a metal", "method": {"name": "r²SCAN", "program": "dft", "known_error": "In our tests on 21 metals, its reflectance near 633 nm missed the measured one by 4 percentage points in the median, but by 19 to 28 in copper, TiN and AuAl₂, and in an earlier test by 38 in VN."}, "notes": ["The spectrum is that of independent particles, without local fields or spin–orbit coupling. The free electrons' damping isn't calculated, but taken as 0.1 eV. The transitions between bands are smeared by 0.1 eV, and their lifetimes, which would smooth peaks and dips, are left out.", "A reflectance is a flat surface's at normal incidence, and the colour is that of its mirror reflection in daylight. They and ε are means over polarisations. The film is free-standing and has that mean ε, and the sunlight is AM1.5G. The sphere is far smaller than the wavelength, and a value for a range is a mean over photon energy.", "The lowest plasmon is taken as the first energy at which ε₁ rises through zero with an ε₂ under 2, or under 5 if that zero is sharp. The strongest peak of energy loss can lie far higher. Over 8 eV ε₁ often grazes zero, so the plasmon can be many eV wide, and another zero could have counted. Its energy hasn't been tested against measurement."], "caution": "The crystal's structure or ground state is in some doubt; see the notes after the results.", "values": {"unscreened_plasma_energy_of_free_electrons_eV": 2.78, "least_unscreened_plasma_energy_over_polarisations_eV": 2.5, "polarisation_of_plasmon_and_onset": "in the direction in which the crystal conducts best", "lowest_plasmon_eV": 18.53, "interband_onset_eV": null, "reflectance_percent": {"450 nm": 41, "550 nm": 51, "633 nm": 55, "650 nm": 55}, "permittivity_at_633_nm": {"ε1": -2.8, "ε2": 18}, "interband_ε2": {"0.5 eV": 73, "0.75 eV": 56, "1 eV": 39, "1.25 eV": 26, "1.5 eV": 22, "2 eV": 17, "3 eV": 9.7, "5 eV": 7.3}, "plasmonic_quality_−ε1/ε2_at_633_nm": 0.16, "colour_CIELAB": {"L*": 77, "a*": 1, "b*": 10, "C*": 10}, "sunlight_absorbed_by_an_opaque_piece_percent": 44, "daylight_through_a_10_nm_film_percent": 31, "width_of_hyperbolic_range_eV": 0.0, "absorption_of_a_small_sphere_in_water_um2_per_um3": {"400 to 700 nm": 20, "700 to 1350 nm": 5.6}, "mean_interband_ε2_from_800_to_2500_nm": 41}, "structure": {"cell": {"a": 13.217, "b": 5.67, "c": 5.654, "beta": 100.26}, "sites": [["Pd", "4e", 0, 0.0499, 0.25], ["Pd", "8f", 0.0927, 0.4052, 0.9358], ["Pd", "8f", 0.2155, 0.0976, 0.3007], ["P", "8f", 0.1177, 0.2158, 0.5867]], "relaxed_in": "r²SCAN", "starting_structure": "a calculated one from the Alexandria database"}, "ground_state": {"method": "r²SCAN", "program": "dft", "energy_above_hull_meV_per_atom": 16, "magnetic_order": "none"}, "notes_on_the_results": {"notes": ["The free electrons' plasma energy is 2.78 eV (2.9 along b, 2.9 perpendicular to the ab plane and 2.5 along a). The plasmon is given for light polarised in the direction in which the crystal conducts best. That polarisation's ε₁ first rises through zero at 2.54 eV, but with an ε₂ of 11 that is too damped to count as a plasmon. The lowest zero that is sharp, or has little loss, is the plasmon at 18.53 eV.", "For light polarised in the direction in which the crystal conducts best, the ε₂ of the transitions between bands is already over 1 at 0.3 eV, the lowest energy that is looked at, so no onset is given. A clear window, in which it stays under 1 just above the plasmon, is looked for only where the plasmon lies under 5 eV.", "The absorption of a small sphere of it in water has no strong, clear peak between 0.5 and 5 eV, but rises to 60 μm² per μm³ by 5 eV. The sphere's plasmon needs ε₁ near −3.5 and a small ε₂.", "From 4.02 eV to 5.86 eV, ε₁ is negative for one polarisation and positive for another, and that is the widest of several such stretches. But to count as hyperbolic it has to be larger in size than ε₂ in both, and no such range is 0.05 eV wide. Within that stretch it comes nearest at 4.67 eV, where ε is −0.95 + 7.3i along b and 0.94 + 7.4i nearly perpendicular to the ab plane.", "The remaining notes are on the crystal's structure and ground state.", "Learned potentials relaxed some other structures of this formula and put them higher, and DFT didn't calculate them, so one may still be lower."]}, "run_times": {"this_property": ["r²SCAN single point with independent-particle optics (14 atoms, 336 k-points, 168-point k-mesh for the optics, 216 bands, k·p interpolation between the k-points): 82 s on 16 vCPUs (AMD EPYC)."]}}